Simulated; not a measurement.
{"series": "Ions by the loss of Me from GaMeClₙ, in the gas", "what_changes": "the number of Cl ligands, n", "about": "These values are gathered from the members' own records, and the series may have further members that aren't given here. A pair of members is compared in the methods that have both. The methods disagree on it if two put it in opposite orders, each by more than any stated margin, and it's otherwise too close to tell if one is within that margin. Signs are counted likewise. A percentage is null where the mean size is within the margin. Agreement between methods doesn't show that they're right.", "quantities": [{"quantity": "the threshold at 0 K of dissociative attachment, with the electron on what is lost, in eV", "methods_and_checks": ["A threshold is the least energy that an electron has to bring for the parts at rest, with no barrier or resonance calculated, and a negative one means that the step gives out energy. Single points in PySCF, in a triple-zeta basis with diffuse functions (quadruple zeta for CCSD(T)), on ωB97X-D3(BJ) structures, with a shared spin–orbit shift and, unless the value is vertical, zero-point energy. A member may never have been made. Each ion has the lowest form that any start reached. Other isomers weren't searched for, and may lie lower. Thresholds of attachment aren't checked against measurements."], "members": [{"member": "e⁻ + GaMe → Ga + CH3⁻", "ωB97M-V": 2.62, "PBE0-D3(BJ)": 2.68, "r²SCAN-D4": 2.62, "B2GP-PLYP-D3(BJ)": 2.68, "CCSD(T)": 2.61}, {"member": "e⁻ + GaMeCl → GaCl + CH3⁻", "ωB97M-V": 0.75, "PBE0-D3(BJ)": 0.97, "r²SCAN-D4": 1.0, "B2GP-PLYP-D3(BJ)": 0.87, "CCSD(T)": 0.75}, {"member": "e⁻ + GaMeCl2 → GaCl2 + CH3⁻", "ωB97M-V": 3.16, "PBE0-D3(BJ)": 3.19, "r²SCAN-D4": 3.1, "B2GP-PLYP-D3(BJ)": 3.22, "CCSD(T)": 3.21}], "agreement": {"margin": 0.05, "all methods": {"on_each_member's_sign": {"agree": 3, "disagree": 0}, "on_each_pair's_order": {"agree": 3, "disagree": 0}}, "PBE0-D3(BJ) against ωB97M-V": {"on_each_member's_sign": {"agree": 3, "disagree": 0}, "on_each_pair's_order": {"agree": 3, "disagree": 0}, "mean_difference": 0.103, "mean_absolute_difference_as_percent_of_the_mean_size": 4.7, "mean_absolute_difference_in_changes_between_members_as_percent_of_their_mean_size": 7.9}, "r²SCAN-D4 against ωB97M-V": {"on_each_member's_sign": {"agree": 3, "disagree": 0}, "on_each_pair's_order": {"agree": 3, "disagree": 0}, "mean_difference": 0.0633, "mean_absolute_difference_as_percent_of_the_mean_size": 4.7, "mean_absolute_difference_in_changes_between_members_as_percent_of_their_mean_size": 12.9}, "B2GP-PLYP-D3(BJ) against ωB97M-V": {"on_each_member's_sign": {"agree": 3, "disagree": 0}, "on_each_pair's_order": {"agree": 3, "disagree": 0}, "mean_difference": 0.08, "mean_absolute_difference_as_percent_of_the_mean_size": 3.7, "mean_absolute_difference_in_changes_between_members_as_percent_of_their_mean_size": 2.5}, "CCSD(T) against ωB97M-V": {"on_each_member's_sign": {"agree": 3, "disagree": 0}, "on_each_pair's_order": {"agree": 3, "disagree": 0}, "mean_difference": 0.0133, "mean_absolute_difference_as_percent_of_the_mean_size": 0.9, "mean_absolute_difference_in_changes_between_members_as_percent_of_their_mean_size": 2.5}}}, {"quantity": "the threshold at 0 K of dissociative ionisation, in eV", "methods_and_checks": ["A threshold is the least energy that an electron has to bring for the parts at rest, with no barrier or resonance calculated, and a negative one means that the step gives out energy. Single points in PySCF, in a triple-zeta basis with diffuse functions (quadruple zeta for CCSD(T)), on ωB97X-D3(BJ) structures, with a shared spin–orbit shift and, unless the value is vertical, zero-point energy. A member may never have been made. Each ion has the lowest form that any start reached. Other isomers weren't searched for, and may lie lower. The check that follows covers only the members that are marked as within it. On 16 measured thresholds of dissociative ionisation (of halomethanes, three hydrides and three carbonyls), ωB97M-V is off by a mean of 0.25 eV (2.1%), which passes the limit of 3% that was set beforehand, as do its trends."], "members": [{"member": "e⁻ + GaMe → Ga⁺ + CH3 + 2 e⁻", "ωB97M-V": 8.59, "PBE0-D3(BJ)": 8.64, "r²SCAN-D4": 8.66, "B2GP-PLYP-D3(BJ)": 8.58, "CCSD(T)": 8.64}, {"member": "e⁻ + GaMeCl → GaCl⁺ + CH3 + 2 e⁻", "ωB97M-V": 10.73, "PBE0-D3(BJ)": 10.71, "r²SCAN-D4": 10.7, "B2GP-PLYP-D3(BJ)": 10.66, "CCSD(T)": 10.74}, {"member": "e⁻ + GaMeCl2 → GaCl2⁺ + CH3 + 2 e⁻", "ωB97M-V": 11.34, "PBE0-D3(BJ)": 11.29, "r²SCAN-D4": 11.24, "B2GP-PLYP-D3(BJ)": 11.28, "CCSD(T)": 11.38}], "agreement": {"margin": 0.05, "all methods": {"on_each_member's_sign": {"agree": 3, "disagree": 0}, "on_each_pair's_order": {"agree": 3, "disagree": 0}}, "PBE0-D3(BJ) against ωB97M-V": {"on_each_member's_sign": {"agree": 3, "disagree": 0}, "on_each_pair's_order": {"agree": 3, "disagree": 0}, "mean_difference": -0.00667, "mean_absolute_difference_as_percent_of_the_mean_size": 0.4, "mean_absolute_difference_in_changes_between_members_as_percent_of_their_mean_size": 3.6}, "r²SCAN-D4 against ωB97M-V": {"on_each_member's_sign": {"agree": 3, "disagree": 0}, "on_each_pair's_order": {"agree": 3, "disagree": 0}, "mean_difference": -0.02, "mean_absolute_difference_as_percent_of_the_mean_size": 0.7, "mean_absolute_difference_in_changes_between_members_as_percent_of_their_mean_size": 6.2}, "B2GP-PLYP-D3(BJ) against ωB97M-V": {"on_each_member's_sign": {"agree": 3, "disagree": 0}, "on_each_pair's_order": {"agree": 3, "disagree": 0}, "mean_difference": -0.0467, "mean_absolute_difference_as_percent_of_the_mean_size": 0.5, "mean_absolute_difference_in_changes_between_members_as_percent_of_their_mean_size": 2.2}, "CCSD(T) against ωB97M-V": {"on_each_member's_sign": {"agree": 3, "disagree": 0}, "on_each_pair's_order": {"agree": 3, "disagree": 0}, "mean_difference": 0.0333, "mean_absolute_difference_as_percent_of_the_mean_size": 0.3, "mean_absolute_difference_in_changes_between_members_as_percent_of_their_mean_size": 1.5}}}, {"quantity": "the threshold at 0 K of dissociative attachment, with the electron on what remains, in eV", "methods_and_checks": ["A threshold is the least energy that an electron has to bring for the parts at rest, with no barrier or resonance calculated, and a negative one means that the step gives out energy. Single points in PySCF, in a triple-zeta basis with diffuse functions (quadruple zeta for CCSD(T)), on ωB97X-D3(BJ) structures, with a shared spin–orbit shift and, unless the value is vertical, zero-point energy. A member may never have been made. Each ion has the lowest form that any start reached. Other isomers weren't searched for, and may lie lower. Thresholds of attachment aren't checked against measurements."], "members": [{"member": "e⁻ + GaMe → Ga⁻ + CH3", "note": "One determinant may give only part of the spin–orbit lowering of the free Ga⁻, so thresholds that produce it may be too high.", "ωB97M-V": 2.49, "PBE0-D3(BJ)": 2.27, "r²SCAN-D4": 2.07, "B2GP-PLYP-D3(BJ)": 2.46, "CCSD(T)": 2.41}, {"member": "e⁻ + GaMeCl → GaCl⁻ + CH3", "ωB97M-V": 0.65, "PBE0-D3(BJ)": 0.63, "r²SCAN-D4": 0.54, "B2GP-PLYP-D3(BJ)": 0.65, "CCSD(T)": 0.62}, {"member": "e⁻ + GaMeCl2 → GaCl2⁻ + CH3", "ωB97M-V": 0.1, "PBE0-D3(BJ)": 0.14, "r²SCAN-D4": 0.02, "B2GP-PLYP-D3(BJ)": 0.14, "CCSD(T)": 0.16}], "agreement": {"margin": 0.05, "all methods": {"on_each_member's_sign": {"agree": 2, "disagree": 0, "too_close_to_tell": 1}, "on_each_pair's_order": {"agree": 3, "disagree": 0}}, "PBE0-D3(BJ) against ωB97M-V": {"on_each_member's_sign": {"agree": 3, "disagree": 0}, "on_each_pair's_order": {"agree": 3, "disagree": 0}, "mean_difference": -0.0667, "mean_absolute_difference_as_percent_of_the_mean_size": 8.6, "mean_absolute_difference_in_changes_between_members_as_percent_of_their_mean_size": 10.9}, "r²SCAN-D4 against ωB97M-V": {"on_each_member's_sign": {"agree": 2, "disagree": 0, "too_close_to_tell": 1}, "on_each_pair's_order": {"agree": 3, "disagree": 0}, "mean_difference": -0.203, "mean_absolute_difference_as_percent_of_the_mean_size": 18.8, "mean_absolute_difference_in_changes_between_members_as_percent_of_their_mean_size": 14.2}, "B2GP-PLYP-D3(BJ) against ωB97M-V": {"on_each_member's_sign": {"agree": 3, "disagree": 0}, "on_each_pair's_order": {"agree": 3, "disagree": 0}, "mean_difference": 0.00333, "mean_absolute_difference_as_percent_of_the_mean_size": 2.2, "mean_absolute_difference_in_changes_between_members_as_percent_of_their_mean_size": 2.9}, "CCSD(T) against ωB97M-V": {"on_each_member's_sign": {"agree": 3, "disagree": 0}, "on_each_pair's_order": {"agree": 3, "disagree": 0}, "mean_difference": -0.0167, "mean_absolute_difference_as_percent_of_the_mean_size": 5.2, "mean_absolute_difference_in_changes_between_members_as_percent_of_their_mean_size": 5.9}}}]}